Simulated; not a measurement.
{"material": "amorphous Si₆₂Al₃₈ oxynitride with 62% N", "nominal_atomic_percent": {"Al": 15.96, "N": 35.97, "O": 22.04, "Si": 26.03}, "how_its_cells_were_made": "The learned potential PET-MAD-S 1.6 cooled 6 melts of about 100 atoms (starting temperature 4000 to 4300 K) at 90 to 270 K/ps, with its pressure corrected to DFT's, to 45% of their starting temperature, and then to 300 K in a few ps. VASP, in r²SCAN+rVV10 without spin, then relaxed each glass's atoms and volume at 0 K. Springs kept the hot anions from pairing. So fast a quench leaves more disorder than a real glass has, and the composition may really crystallise or unmix.", "cell": "Number 5 of 6. One cell's values scatter about the glass's.", "atoms_in_the_cell": {"Al": 16, "N": 36, "O": 22, "Si": 26}, "structure": {"method": "A learned potential's quench, last relaxed in r²SCAN+rVV10 by our DFT code.", "cubic_cell_side_angstrom": 10.485, "positions_angstrom": {"Al": [[6.56, 0.28, 10.32], [0.51, 9.6, 2.39], [1.44, 4.38, 10.12], [5.7, 2.74, 0.53], [9.38, 0.41, 10.2], [5.28, 6.74, 3.92], [3.94, 5.26, 7.95], [8.49, 2.92, 1.42], [3.97, 2.73, 8.88], [8.24, 2.93, 5.92], [4.73, 8.1, 6.98], [8.9, 10.24, 5.12], [1.58, 9.7, 5.12], [0.86, 3.77, 3.56], [10.2, 6.51, 9.01], [6.93, 4.64, 3.57]], "N": [[9.62, 2.26, 10.41], [4.5, 7.07, 1.0], [3.12, 10.47, 4.25], [5.19, 4.99, 3.23], [4.3, 9.89, 6.78], [1.17, 7.51, 8.37], [2.91, 9.76, 9.2], [10.43, 4.54, 8.96], [0.93, 5.39, 6.63], [3.61, 9.82, 1.5], [1.6, 10.41, 6.78], [0.65, 5.5, 3.95], [7.95, 10.21, 9.4], [7.95, 4.59, 1.97], [7.2, 6.75, 10.43], [1.12, 7.84, 2.62], [0.09, 10.12, 9.0], [2.57, 4.11, 8.59], [5.6, 8.32, 3.02], [8.66, 1.56, 4.83], [0.28, 2.35, 7.72], [1.56, 7.86, 5.4], [7.9, 8.89, 4.48], [2.59, 3.86, 3.01], [10.11, 2.56, 2.55], [3.52, 6.76, 7.09], [0.09, 10.34, 4.08], [4.16, 3.89, 0.56], [8.1, 2.97, 7.82], [5.52, 9.17, 0.11], [9.3, 10.25, 6.88], [4.91, 1.28, 10.01], [2.09, 5.78, 0.61], [8.86, 7.66, 8.3], [9.94, 6.4, 0.44], [5.22, 3.74, 7.69]], "O": [[3.96, 1.81, 2.16], [5.52, 7.9, 5.41], [3.13, 1.64, 7.94], [7.28, 5.48, 7.98], [1.6, 0.73, 2.05], [5.98, 7.72, 8.42], [8.58, 7.2, 2.51], [9.39, 6.9, 5.27], [5.84, 0.07, 4.62], [7.07, 1.71, 1.12], [4.56, 1.9, 5.66], [10.0, 0.18, 1.3], [6.68, 3.71, 9.95], [1.12, 8.52, 0.34], [3.24, 6.4, 3.9], [4.61, 5.92, 9.49], [0.86, 2.51, 4.78], [9.17, 4.3, 5.37], [7.09, 6.25, 4.32], [6.6, 3.59, 5.26], [3.9, 4.33, 5.47], [1.7, 2.8, 0.69]], "Si": [[10.22, 5.5, 5.37], [3.03, 0.09, 7.65], [4.07, 10.24, 10.36], [1.08, 3.98, 7.65], [4.41, 0.33, 5.33], [10.17, 1.6, 4.11], [0.23, 0.59, 7.45], [8.98, 9.37, 8.29], [5.11, 3.35, 5.97], [7.45, 6.91, 8.72], [3.8, 5.65, 0.47], [8.39, 6.17, 1.22], [9.54, 3.01, 8.78], [4.77, 8.6, 1.66], [1.38, 8.94, 9.27], [3.14, 0.46, 2.65], [1.6, 6.93, 3.97], [1.84, 6.97, 6.86], [5.59, 7.36, 10.15], [8.33, 7.31, 4.12], [0.94, 7.03, 1.09], [3.69, 4.77, 3.88], [6.26, 9.03, 4.37], [6.83, 3.96, 8.38], [3.12, 3.12, 1.66], [0.4, 1.74, 1.28]]}}, "density": {"method": "The volume that VASP's r²SCAN+rVV10 gave after the learned potential's quench.", "known_error": "It was 4% from the measured density (root mean square) in 45 oxide glasses and dense films.", "g_per_cm3": 2.91}, "thermal_conductivity": {"method": "Calculated by the harmonic theory of Allen and Feldman, in r²SCAN+rVV10 without spin, by our plane-wave PAW DFT code. That relaxed the cell's atoms again at its volume, to 0.003 eV/Å, and found its force constants by perturbation theory, at 500 eV and Γ. They were interpolated to 4×4×4 wavevectors, with the long-ranged forces of the Born charges. A mode's diffusivity sums its couplings to the others by the heat flux, and we gave that sum's delta function a Gaussian's standard deviation of 1.7 meV, which is four spacings of the lower half of the modes. The modes have Bose–Einstein statistics, and the structure is frozen at every temperature. Anharmonicity, the long free paths of sound waves, any electrons' heat and a film's interfaces are left out.", "known_error": "It usually reads low, and it failed its check on films. For about 55 bulk oxide glasses at room temperature, it gave a median 0.8 of the measured value, and 0.65 to 1.1 for eight in ten. About a quarter of those were measured as diffusivities, which we multiplied by our own heat capacities. For 19 oxide and nitride films the median was 0.8 too, but that range was 0.5 to 1.6, and it predicted the changes between one laboratory's films no better than assuming none. In–Zn and In–Ga–Zn oxides read 0.45 to 0.75, and no oxide of Hf or Zr could be checked. Other temperatures are nearly unchecked, and the cold values can be much lower still, as Si₃N₄'s was at 100 K.", "cautions": ["Some of these results are doubtful; see the notes after them."], "at_300_k_w_per_m_k": 1.3, "along_x_y_and_z_at_300_k_w_per_m_k": [1.29, 1.35, 1.27], "by_temperature_w_per_m_k": {"100 K": 0.498, "150 K": 0.791, "200 K": 1.01, "250 K": 1.18, "300 K": 1.3, "400 K": 1.46, "500 K": 1.56, "600 K": 1.62}, "notes_on_the_results": {"cautions": ["In this cell, halving or doubling the Gaussian changes the value at 100 K by 13%."]}}, "dielectric_response": {"method": "Perturbation theory in r²SCAN+rVV10 by our DFT code, on a shifted 2×2×2 mesh, with the ions' part from the harmonic modes at Γ. One soft mode can dominate that part in a cell.", "known_error": "These weren't themselves checked against measurements. In 356 oxide cells both constants were a median 2% above those of a method in VASP, whose static constant erred by about 25% against measured oxides. That one was 1.6 to 1.8 times too high for five of nine films with much La or Zr, and only 0.4 to 0.6 of the four highest measured constants, those of Nb₂O₅, SrTa₂O₆, LaLuO₃ and a bismuth borate.", "electronic_dielectric_constant": 3.48, "static_dielectric_constant": 7.71, "mean_born_charges_e": {"Al": 2.74, "N": -2.31, "O": -1.97, "Si": 3.19}}, "notes_on_the_results": {"remarks": ["1 of the 6 melts showed Bragg peaks at first, and ended amorphous only when cooled again, faster."]}, "run_times": ["r²SCAN+rVV10 relaxation, perturbation theory with a field and Allen–Feldman sums in our DFT code (100 atoms): 344 s on 16 vCPUs (AMD EPYC)."]}